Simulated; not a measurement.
{"material": "KTaO₃/Ca₀.₅Pb₀.₅Zr₀.₅Sn₀.₅O₃ on DyScO₃(001)", "family": "junctions of perovskite oxides", "design": {"substrate": "DyScO3", "face": "001", "first": "KTaO3", "second": "Ca0.5Pb0.5Zr0.5Sn0.5O3"}, "junction": "KTaO₃/Ca₀.₅Pb₀.₅Zr₀.₅Sn₀.₅O₃ on DyScO₃(001)", "structure": "perovskite", "substrate": "DyScO₃", "face": "(001)", "method": {"program": "dft", "version": "0.2.0 for most permittivities and relaxations of superlattices", "settings": "PAW at 520 eV. Each layer is relaxed in r²SCAN as a strained bulk crystal. Its band edges are those of a dielectric-dependent hybrid, which is PBE0 with its share of exact exchange set once to the inverse of the layer's electronic permittivity in r²SCAN. r²SCAN adds the shifts from a finer k-mesh and from spin–orbit coupling. The potentials at the atoms of an r²SCAN superlattice line up the two layers, whose middles are held while the interfaces relax, and the barriers are the mean of its two interfaces'."}, "check_against_measurements": {"summary": "The barrier for holes was compared with five measured junctions (Schafranek et al., 2011; Treske et al., 2015; Baniecki et al., 2017; Kim et al., 2019; Hoffmann et al., 2026), which are too few for a verdict. Two of the five are photoemission values that their authors think 0.3 and 0.4 eV too small, and two more junctions were left out since laboratories disagree. Its mean error was 0.58 eV in a value, more than the measured values' mean size of 0.34 eV, and 0.43 eV in a change between two junctions, which beats predicting no change (0.73 eV) only through one of the five. Two barriers calculated as 1.1 eV were measured as 0.16 and 0.30 eV, and one calculated as −0.54 eV as 0.15 eV. HSE06, which hadn't been chosen beforehand, did better on the same five, with 0.37 eV in a value and 0.16 eV in a change. The barrier for electrons did worse than predicting no change, with a mean error of 1.2 eV on six junctions, whose values were derived from valence offsets and gaps, or from tunnelling fits that their authors call underestimates (Kim et al., 2017 and 2019; Cho et al., 2021). Alloys and the gaps are unchecked.", "properties": {"barrier for holes": {"bar": "missed, with too few cases, an error in a change of 0.43 eV, against a bar of 0.35 and 0.73 for predicting no change, and an error in a value of 0.58 eV, against a bar of 0.17", "least_change_taken_as_resolved": "0.75 eV"}}, "failed": {"barrier for electrons": "an error in a change of 0.83 eV, against a bar of 0.13 and 0.27 for predicting no change"}}, "warnings": "An alloy is one small ordered cell, the interfaces are undoped, and the atoms don't vibrate. Whether a layer could be grown, or would relax its strain, separate or take another structure, is untested. Each bulk layer keeps a centre of inversion, so a ferroelectric is calculated unpolarised. The superlattice's free planes can polarise. In five junctions with a titanate, barring their moves in the plane changed the r²SCAN line-up by up to 0.05 eV. Relaxed in the DFT code's r²SCAN, eleven alloys' lattice constants lay from 0.1% below to 0.8% above the interpolated ones, so an alloy's strains can be out by that much. Two B cations in equal amounts are in rock-salt order, whose gap may be far from a random alloy's. The layers share an AO plane at one interface and a BO₂ plane at the other, and the barriers are the mean of the two. Those planes leave no charge even where the cations' valences differ, so any electron gas is left out.", "definitions": "The barrier for electrons is the second layer's conduction edge less the first's, and that for holes is the first's valence edge less the second's. Of the four methods, the last is the result, and the only one that the check against measurements speaks of. The substrate only sets the lattice in the plane. Strain is positive under tension, against a lattice that in an alloy is interpolated linearly between calculated ones.", "barriers_from_the_first_layer_into_the_second_eV": {"r²SCAN": {"electrons": 1.758, "holes": -0.916}, "HSE06": {"electrons": 1.754, "holes": -1.154}, "dielectric-dependent hybrid": {"electrons": 1.739, "holes": -1.101}, "that hybrid with spin–orbit coupling": {"electrons": 1.633, "holes": -1.109}}, "calculated_alignment": "staggered (type II)", "layers": [{"material": "KTaO₃", "is_an_ordered_model_of_an_alloy": false, "strains_along_the_cell_vectors_in_the_plane_percent": [-1.35, -1.35], "principal_strains_in_the_plane_percent": [-1.35, -1.35], "strain_along_the_growth_percent": 0.5, "mean_bonds_A": {"Ta–O": 1.98}, "mean_B_O_B_angles_degrees": {"in the plane": 179.9, "across the plane": 180.0}, "electronic_permittivity_r2scan": 4.88, "share_of_exact_exchange": 0.205, "orbitals_of_the_edges_r2scan": {"valence": {"O 2p": 1.0}, "conduction": {"Ta 5d": 1.0}}, "gap_eV": {"r²SCAN": 2.662, "HSE06": 3.62, "dielectric-dependent hybrid": 3.97, "that hybrid with spin–orbit coupling": 3.824}, "structure_before_relaxing_A": {"symbols": ["O", "O", "O", "O", "O", "O", "O", "O", "O", "O", "O", "O", "Ta", "Ta", "Ta", "Ta", "K", "K", "K", "K"], "cell": [[5.567, 0.0, 0.0], [0.0, 5.567, 0.0], [0.0, 0.0, 8.045188]], "positions": [[1.252575, 1.530925, -0.20114], [4.036075, 1.252575, 0.20114], [1.530925, 4.314425, -0.20114], [4.314425, 4.036075, 0.20114], [0.278336, 0.0, 2.011297], [2.505164, 2.7835, 2.011297], [1.252575, 1.530925, 4.223734], [4.036075, 1.252575, 3.821454], [1.530925, 4.314425, 4.223734], [4.314425, 4.036075, 3.821454], [-0.278336, 0.0, 6.033891], [3.061836, 2.7835, 6.033891], [0.0, 0.0, 0.0], [2.7835, 2.7835, 0.0], [0.0, 0.0, 4.022594], [2.7835, 2.7835, 4.022594], [2.7835, 0.0, 2.011297], [0.0, 2.7835, 2.011297], [2.7835, 0.0, 6.033891], [0.0, 2.7835, 6.033891]]}, "structure_after_relaxing_A": {"symbols": ["O", "O", "O", "O", "O", "O", "O", "O", "O", "O", "O", "O", "Ta", "Ta", "Ta", "Ta", "K", "K", "K", "K"], "cell": [[5.567, 0.0, 0.0], [0.0, 5.567, 0.0], [0.0, 0.0, 8.019799]], "positions": [[1.390608, 1.39288, 8.0192], [4.174108, 1.39062, 0.000599], [1.392892, 4.17638, 8.0192], [4.176392, 4.17412, 0.000599], [0.000691, 0.000161, 2.00495], [2.782809, 2.783661, 2.00495], [1.390608, 1.39288, 4.010499], [4.174108, 1.39062, 4.0093], [1.392892, 4.17638, 4.010499], [4.176392, 4.17412, 4.0093], [5.566309, -0.000161, 6.014849], [2.784191, 2.783339, 6.014849], [0.0, -0.0, 0.0], [2.7835, 2.7835, 0.0], [0.0, -0.0, 4.009899], [2.7835, 2.7835, 4.009899], [2.783471, -7e-06, 2.00495], [2.9e-05, 2.783493, 2.00495], [2.783529, 7e-06, 6.014849], [-2.9e-05, 2.783507, 6.014849]]}}, {"material": "Ca₀.₅Pb₀.₅Zr₀.₅Sn₀.₅O₃", "is_an_ordered_model_of_an_alloy": true, "strains_along_the_cell_vectors_in_the_plane_percent": [-2.62, -2.62], "principal_strains_in_the_plane_percent": [-2.62, -2.62], "strain_along_the_growth_percent": 2.57, "mean_bonds_A": {"Zr–O": 2.081, "Sn–O": 2.051}, "mean_B_O_B_angles_degrees": {"in the plane": 149.9, "across the plane": 156.3}, "electronic_permittivity_r2scan": 4.8, "share_of_exact_exchange": 0.209, "orbitals_of_the_edges_r2scan": {"valence": {"O 2p": 0.713, "Pb 6s": 0.273, "Pb 6p": 0.007}, "conduction": {"O 2s": 0.153, "O 2p": 0.083, "Zr 5s": 0.017, "Zr 4d": 0.372, "Sn 5s": 0.214, "Pb 6p": 0.158}}, "gap_eV": {"r²SCAN": 3.504, "HSE06": 4.22, "dielectric-dependent hybrid": 4.608, "that hybrid with spin–orbit coupling": 4.348}, "structure_before_relaxing_A": {"symbols": ["O", "O", "O", "O", "O", "O", "O", "O", "O", "O", "O", "O", "Zr", "Sn", "Sn", "Zr", "Ca", "Pb", "Ca", "Pb"], "cell": [[5.567, 0.0, 0.0], [0.0, 5.567, 0.0], [0.0, 0.0, 8.215012]], "positions": [[1.252575, 1.530925, -0.205377], [4.036075, 1.252575, 0.205377], [1.530925, 4.314425, -0.205377], [4.314425, 4.036075, 0.205377], [0.278348, 0.0, 2.053753], [2.505152, 2.7835, 2.053753], [1.252575, 1.530925, 4.312883], [4.036075, 1.252575, 3.902129], [1.530925, 4.314425, 4.312883], [4.314425, 4.036075, 3.902129], [-0.278348, 0.0, 6.161259], [3.061848, 2.7835, 6.161259], [0.0, 0.0, 0.0], [2.7835, 2.7835, 0.0], [0.0, 0.0, 4.107506], [2.7835, 2.7835, 4.107506], [2.7835, 0.0, 2.053753], [0.0, 2.7835, 2.053753], [2.7835, 0.0, 6.161259], [0.0, 2.7835, 6.161259]]}, "structure_after_relaxing_A": {"symbols": ["O", "O", "O", "O", "O", "O", "O", "O", "O", "O", "O", "O", "Zr", "Sn", "Sn", "Zr", "Ca", "Pb", "Ca", "Pb"], "cell": [[5.567, 0.0, 0.0], [0.0, 5.567, 0.0], [-0.000218, -0.022717, 8.292714]], "positions": [[1.134611, 1.649512, 8.027874], [3.830259, 1.077235, 0.360107], [1.736524, 4.467048, 7.932607], [4.432172, 3.894771, 0.26484], [0.456053, -0.037413, 2.083672], [2.436347, 3.003195, 2.064265], [1.092832, 1.650828, 4.383823], [3.859593, 1.044556, 3.764881], [1.707189, 4.499727, 4.527833], [4.47395, 3.893455, 3.90889], [5.11073, 0.014696, 6.209041], [3.130436, 2.541088, 6.228448], [-0.0, -0.0, -0.0], [2.7835, 2.7835, -0.0], [-0.000109, -0.011358, 4.146357], [2.783391, 2.772142, 4.146357], [2.796206, -0.191509, 2.055037], [-0.01367, 2.649476, 2.080965], [2.770576, 0.168792, 6.237676], [0.013453, 2.894807, 6.211748]]}}], "superlattice": {"thicknesses_A": {"Ca₀.₅Pb₀.₅Zr₀.₅Sn₀.₅O₃": 22.8, "KTaO₃": 26.1}, "atoms_held": [1, 3, 6, 8, 11, 14, 17, 20, 23, 26, 29, 31, 34, 36, 39, 42, 45, 48, 51, 53, 56, 59, 63, 66, 70, 73, 76, 79, 82, 85, 89, 92, 95, 98, 102, 105, 108, 111, 115, 118], "structure_before_relaxing_A": {"symbols": ["O", "O", "O", "O", "O", "O", "O", "O", "O", "O", "O", "O", "O", "O", "O", "O", "O", "O", "O", "O", "O", "O", "O", "O", "O", "O", "O", "O", "O", "O", "O", "O", "O", "Zr", "Zr", "Zr", "Sn", "Sn", "Sn", "Sn", "Sn", "Zr", "Zr", "Zr", "Ca", "Ca", "Ca", "Pb", "Pb", "Pb", "Ca", "Ca", "Pb", "Pb", "Pb", "O", "O", "O", "O", "O", "O", "O", "O", "O", "O", "O", "O", "O", "O", "O", "O", "O", "O", "O", "O", "O", "O", "O", "O", "O", "O", "O", "O", "O", "O", "O", "O", "O", "O", "O", "O", "O", "O", "O", "Ta", "Ta", "Ta", "Ta", "Ta", "Ta", "Ta", "Ta", "Ta", "Ta", "Ta", "Ta", "Ta", "K", "K", "K", "K", "K", "K", "K", "K", "K", "K", "K", "K", "K"], "cell": [[5.567, 0.0, 0.0], [0.0, 5.567, 0.0], [-0.0006, -0.062472, 48.86931]], "positions": [[1.134229, 1.609757, 48.60447], [1.134611, 1.649512, 8.027874], [1.134393, 1.626795, 16.320588], [3.830041, 1.054518, 8.652821], [3.829823, 1.031801, 16.945535], [1.736142, 4.427293, 48.509204], [1.736524, 4.467048, 7.932607], [1.736306, 4.444331, 16.225321], [4.431954, 3.872054, 8.557554], [4.431736, 3.849337, 16.850268], [0.456053, 5.529587, 2.083672], [0.455835, 5.50687, 10.376386], [0.455617, 5.484153, 18.6691], [2.436347, 3.003195, 2.064265], [2.436129, 2.980478, 10.356979], [2.435911, 2.957761, 18.649693], [1.092832, 1.650828, 4.383823], [1.092614, 1.628111, 12.676537], [1.092396, 1.605394, 20.969251], [3.859593, 1.044556, 3.764881], [3.859375, 1.021839, 12.057595], [3.859157, 0.999122, 20.350309], [1.707189, 4.499727, 4.527833], [1.706971, 4.47701, 12.820547], [1.706753, 4.454293, 21.113261], [4.47395, 3.893455, 3.90889], [4.473732, 3.870738, 12.201604], [4.473514, 3.848021, 20.494318], [5.11073, 0.014696, 6.209041], [5.110512, -0.008021, 14.501755], [3.130436, 2.541088, 6.228448], [3.130218, 2.518371, 14.521162], [3.13, 2.495654, 22.813876], [-0.0, -0.0, 0.0], [5.566782, 5.544283, 8.292714], [5.566564, 5.521566, 16.585428], [2.783282, 2.760783, 8.292714], [2.783064, 2.738066, 16.585428], [5.566891, 5.555642, 4.146357], [5.566673, 5.532925, 12.439071], [5.566455, 5.510208, 20.731785], [2.783391, 2.772142, 4.146357], [2.783173, 2.749425, 12.439071], [2.782955, 2.726708, 20.731785], [2.796206, 5.375491, 2.055037], [2.795988, 5.352774, 10.347751], [2.79577, 5.330057, 18.640465], [5.55333, 2.649476, 2.080965], [5.553112, 2.626759, 10.373679], [5.552894, 2.604042, 18.666393], [2.770576, 0.168792, 6.237676], [2.770358, 0.146075, 14.53039], [0.013453, 2.894807, 6.211748], [0.013235, 2.87209, 14.504462], [0.013017, 2.849373, 22.797176], [1.390008, 1.330408, 24.809314], [1.390008, 1.330408, 32.829113], [1.390008, 1.330408, 40.848912], [4.173509, 1.328148, 24.810512], [4.173509, 1.328148, 32.830311], [4.173509, 1.328148, 40.85011], [4.174108, 1.39062, 0.000599], [1.392292, 4.113908, 24.809314], [1.392292, 4.113908, 32.829113], [1.392292, 4.113908, 40.848912], [4.175792, 4.111648, 24.810512], [4.175792, 4.111648, 32.830311], [4.175792, 4.111648, 40.85011], [4.176392, 4.17412, 0.000599], [9.2e-05, 5.504689, 26.814863], [9.2e-05, 5.504689, 34.834662], [9.2e-05, 5.504689, 42.854461], [2.78221, 2.721189, 26.814863], [2.78221, 2.721189, 34.834662], [2.78221, 2.721189, 42.854461], [1.390008, 1.330408, 28.820412], [1.390008, 1.330408, 36.840211], [1.390008, 1.330408, 44.86001], [4.173509, 1.328148, 28.819213], [4.173509, 1.328148, 36.839012], [4.173509, 1.328148, 44.858811], [1.392292, 4.113908, 28.820412], [1.392292, 4.113908, 36.840211], [1.392292, 4.113908, 44.86001], [4.175792, 4.111648, 28.819213], [4.175792, 4.111648, 36.839012], [4.175792, 4.111648, 44.858811], [5.56571, 5.504367, 22.804963], [5.56571, 5.504367, 30.824762], [5.56571, 5.504367, 38.844561], [5.56571, 5.504367, 46.86436], [2.783592, 2.720867, 30.824762], [2.783592, 2.720867, 38.844561], [2.783591, 2.720867, 46.86436], [5.566401, 5.504528, 24.809913], [5.5664, 5.504528, 32.829712], [5.5664, 5.504528, 40.849511], [2.7829, 2.721028, 24.809913], [2.7829, 2.721028, 32.829712], [2.7829, 2.721028, 40.849511], [2.7835, 2.7835, 0.0], [5.5664, 5.504528, 28.819812], [5.5664, 5.504528, 36.839611], [5.5664, 5.504528, 44.85941], [2.7829, 2.721028, 28.819812], [2.7829, 2.721028, 36.839611], [2.7829, 2.721028, 44.85941], [2.782872, 5.504521, 26.814863], [2.782872, 5.504521, 34.834662], [2.782872, 5.504521, 42.854461], [5.56643, 2.721021, 26.814863], [5.56643, 2.721021, 34.834662], [5.56643, 2.721021, 42.854461], [2.78293, 5.504535, 22.804963], [2.78293, 5.504535, 30.824762], [2.78293, 5.504535, 38.844561], [2.78293, 5.504535, 46.86436], [5.566372, 2.721035, 30.824762], [5.566372, 2.721035, 38.844561], [5.566372, 2.721035, 46.86436]]}, "structure_after_relaxing_A": {"symbols": ["O", "O", "O", "O", "O", "O", "O", "O", "O", "O", "O", "O", "O", "O", "O", "O", "O", "O", "O", "O", "O", "O", "O", "O", "O", "O", "O", "O", "O", "O", "O", "O", "O", "Zr", "Zr", "Zr", "Sn", "Sn", "Sn", "Sn", "Sn", "Zr", "Zr", "Zr", "Ca", "Ca", "Ca", "Pb", "Pb", "Pb", "Ca", "Ca", "Pb", "Pb", "Pb", "O", "O", "O", "O", "O", "O", "O", "O", "O", "O", "O", "O", "O", "O", "O", "O", "O", "O", "O", "O", "O", "O", "O", "O", "O", "O", "O", "O", "O", "O", "O", "O", "O", "O", "O", "O", "O", "O", "O", "Ta", "Ta", "Ta", "Ta", "Ta", "Ta", "Ta", "Ta", "Ta", "Ta", "Ta", "Ta", "Ta", "K", "K", "K", "K", "K", "K", "K", "K", "K", "K", "K", "K", "K"], "cell": [[5.567, 0.0, 0.0], [0.0, 5.567, 0.0], [-0.0006, -0.062472, 48.86931]], "positions": [[1.170764, 1.618064, 48.856799], [1.134611, 1.649512, 8.027874], [1.115272, 1.640806, 16.351307], [3.830041, 1.054518, 8.652821], [3.802661, 1.005798, 16.913424], [1.688364, 4.34222, 48.862024], [1.736524, 4.467048, 7.932607], [1.742192, 4.452917, 16.246941], [4.431954, 3.872054, 8.557554], [4.459314, 3.815549, 16.793835], [0.373116, 5.541632, 2.128758], [0.455835, 5.50687, 10.376386], [0.375603, 5.504657, 18.639201], [2.522228, 2.956294, 2.062548], [2.436129, 2.980478, 10.356979], [2.511333, 2.926759, 18.625531], [1.058523, 1.668738, 4.363852], [1.092614, 1.628111, 12.676537], [1.048868, 1.633819, 20.894967], [3.821552, 1.02499, 3.796674], [3.859375, 1.021839, 12.057595], [3.877496, 0.989546, 20.36098], [1.696834, 4.507, 4.506461], [1.706971, 4.47701, 12.820547], [1.670912, 4.395202, 20.812853], [4.468085, 3.878141, 3.975408], [4.473732, 3.870738, 12.201604], [4.503305, 3.807295, 20.700886], [5.111322, 0.034569, 6.221744], [5.110512, -0.008021, 14.501755], [3.115572, 2.532764, 6.234955], [3.130218, 2.518371, 14.521162], [2.928741, 2.689868, 22.867803], [0.007088, -0.015807, 0.037471], [5.566782, 5.544283, 8.292714], [5.542778, 5.52244, 16.566492], [2.783282, 2.760783, 8.292714], [2.78765, 2.734743, 16.56952], [5.539766, 5.557674, 4.1715], [5.566673, 5.532925, 12.439071], [5.575378, 5.504834, 20.703636], [2.777427, 2.769853, 4.158039], [2.783173, 2.749425, 12.439071], [2.767085, 2.707413, 20.706975], [2.738454, 5.387046, 2.056635], [2.795988, 5.352774, 10.347751], [2.725654, 5.340576, 18.630345], [5.559808, 2.666957, 2.10222], [5.553112, 2.626759, 10.373679], [5.567053, 2.619508, 18.660358], [2.76836, 0.161581, 6.234138], [2.770358, 0.146075, 14.53039], [0.004375, 2.885446, 6.217344], [0.013235, 2.87209, 14.504462], [-0.008787, 2.806524, 22.723078], [1.412137, 1.33642, 24.818669], [1.390008, 1.330408, 32.829113], [1.394919, 1.333158, 40.840569], [4.201398, 1.355275, 24.90414], [4.173509, 1.328148, 32.830311], [4.174734, 1.333083, 40.849976], [3.869275, 1.180778, 0.364595], [1.396353, 4.115985, 24.79321], [1.392292, 4.113908, 32.829113], [1.395207, 4.113126, 40.838224], [4.182989, 4.131563, 24.888856], [4.175792, 4.111648, 32.830311], [4.174974, 4.112682, 40.847533], [4.342865, 3.928632, 0.213147], [0.037208, 5.507804, 26.839825], [9.2e-05, 5.504689, 34.834662], [0.01736, 5.504241, 42.834991], [2.767346, 2.734281, 26.845754], [2.78221, 2.721189, 34.834662], [2.771615, 2.728611, 42.851191], [1.397947, 1.336349, 28.846904], [1.390008, 1.330408, 36.840211], [1.405308, 1.335421, 44.862125], [4.181572, 1.335919, 28.827436], [4.173509, 1.328148, 36.839012], [4.184838, 1.346187, 44.811521], [1.398634, 4.119841, 28.850083], [1.392292, 4.113908, 36.840211], [1.398278, 4.112459, 44.877003], [4.181533, 4.119633, 28.831443], [4.175792, 4.111648, 36.839012], [4.171445, 4.122022, 44.82416], [5.477191, 5.52041, 22.857116], [5.565528, 5.508808, 30.834902], [5.56571, 5.504367, 38.844561], [5.503577, 5.5219, 46.812784], [2.791536, 2.723551, 30.836316], [2.783592, 2.720867, 38.844561], [2.867391, 2.694995, 46.888783], [5.564181, 5.535381, 24.831416], [5.5664, 5.504528, 32.829712], [5.569324, 5.506366, 40.855169], [2.795524, 2.742047, 24.844564], [2.7829, 2.721028, 32.829712], [2.783921, 2.723367, 40.829776], [2.75598, 2.771289, -0.013158], [5.574646, 5.511619, 28.834124], [5.5664, 5.504528, 36.839611], [5.569097, 5.515571, 44.867797], [2.788059, 2.728551, 28.839476], [2.7829, 2.721028, 36.839611], [2.794645, 2.72845, 44.820235], [2.790338, 5.516426, 26.848492], [2.782872, 5.504521, 34.834662], [2.786428, 5.50907, 42.840853], [5.57615, 2.73583, 26.851351], [5.56643, 2.721021, 34.834662], [5.571717, 2.726439, 42.840192], [2.783011, 5.53465, 22.812142], [2.786829, 5.508118, 30.835681], [2.78293, 5.504535, 38.844561], [2.786454, 5.519529, 46.823965], [5.569437, 2.724493, 30.835637], [5.566372, 2.721035, 38.844561], [5.576066, 2.750642, 46.812436]]}}, "run_times": ["r²SCAN relaxation of a strained layer in the DFT code, 4 runs (20 atoms): 28 to 100 s each on 16 vCPUs (Intel Xeon).", "r²SCAN bands and permittivity of a strained layer in the DFT code, 2 runs (20 atoms): 88 to 91 s each on 16 vCPUs (AMD EPYC, Intel Xeon).", "r²SCAN, HSE06, dielectric-dependent hybrid and spin–orbit levels of a strained layer in the DFT code, 2 runs (20 atoms): 88 to 329 s each on 16 vCPUs (AMD EPYC, Intel Xeon).", "r²SCAN relaxation of the superlattice (120 atoms): 302 s on 16 vCPUs (Intel Xeon)."]}